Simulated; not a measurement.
{"material": "amorphous SiO₂/largely crystalline HfO₂ with an oxide layer of Po, at 10.9×10¹⁴ cations/cm²", "family": "thinner and thicker dipole layers between amorphous silica and largely crystalline hafnia", "design": {"dopant": "Po", "codopant": null, "share": 50, "cations": 12}, "added_cations_1e14_per_cm2": {"Po": 10.88}, "method": "Learned potentials made this structure. NEP89 quenched the two films, and PET-MAD relaxed them, and then, with every mass set to 25 u, melted the middle of the stack at 5000 K, held it at 3200 K for 4.5 ps, cooled it to 1400 K in 9 ps and then to 100 K, and relaxed it. r²SCAN at 500 eV (PAW, Γ point, dipole correction) then relaxed it for up to 12 steps, towards 0.12 eV/Å. Atoms tagged 0 stayed where the potentials put them, and those tagged 2 moved as one body. The undoped stacks' and crystalline oxides' values were calculated beforehand in the DFT code, with the same PAW files. A threshold shift is the vacuum step of a blank, which is the same stack with a layer of HfO₂, less this stack's. The blank's layer has as many cations as this one. What HSE06 adds to the blank is taken from a blank with eight. No cell was tested for whether bonds still join the silica to the hafnia.", "check_against_measurements": "At this dose the method failed its check. With La, Al and Y, mean shifts from the blank were 0.37 V off, where predicting no shift gives 0.29, though the three came out in the measured order. From the stack with no layer, which wasn't the check's zero, they were 0.20 V off. The measured values were interpolated or scaled from other doses, and the other elements and quantities are unchecked at this one. No measured shift was compared for Po.", "limits": "There is no silicon channel, gate metal or fixed charge, and the layer was put at the interface by hand. The potentials have no explicit long-range electrostatics. PET-MAD's energies favour large dipoles more than r²SCAN's do, so it probably exaggerates differences between layers. The slab's free faces can set its gap. The melt's height is fixed by an assumed volume for each oxide, which the added thickness mostly repeats.", "note": "This is one small glass. Its step scatters from glass to glass by 0.6 to 1.2 V, depending on the layer, so only the mean of many is a prediction. A state's shares are as the DFT code divides it among the atoms, and another division would give other shares.", "zero_of_the_shifts": "The blank only adds HfO₂ to HfO₂, which should shift nothing, yet its vacuum step lies 0.41 ± 0.05 V from that of the stack with no layer, for an unknown cause. So the zero of these shifts is unsure by about that much, and those from the blank were mostly more negative than the measured ones.", "threshold_shift_of_all_cells_V": {"mean": -0.994, "standard_error": 0.062, "cells": 125, "mean_from_the_stack_with_no_layer": -0.578}, "r2SCAN": {"vacuum_step_hafnia_less_silica_eV": -0.661, "slab_gap_eV": 2.679, "highest_filled_state_shares": {"O": 0.95, "Si": 0.0, "Hf": 0.04, "Po": 0.01}, "lowest_empty_state_shares": {"O": 0.5, "Si": 0.0, "Hf": 0.04, "Po": 0.46}, "threshold_shift_V": -1.27, "largest_force_left_eV_per_angstrom": 1.069, "dopants": {"Po": {"effective_coordination_number": 4.15, "oxygen_bond_angstrom": 2.125, "share_of_its_oxygens_on_Si": 0.18, "share_of_its_oxygens_on_Hf": 0.67}}, "Si_O_Si_bridges": 44, "oxygens_on_one_Si": 8, "O_O_bonds": 0}, "structure_from_the_learned_potentials": {"cell_angstrom": [10.5, 10.5, 31.0], "elements": "O O O Si O Si O Si O O O Si Si O Si O Si O O Si O O O Si Si O O O Si Si O Si O Si O Si O Si O Si O O Si O Si O O O O Si O O O O O O O O O O Si O Si O Si O O O O O Si O O O O O Hf O Hf Hf Hf Hf O O O O Hf O O Hf O O Hf O O Hf O O Hf O O O Hf O O O O Hf O Hf Hf O O O Hf O Hf O Hf O Hf O O Hf O O O O O O O O O O Hf Hf O Hf O Hf O O Hf O O O Po Po O O O Po O O O O Po O O O Po Po O O O Po O O O O O O Po Po O Po Po Po O O", "tags": "000101100101110000010110110111000110101010011011010010101100001101010001111121112211212122222212221121112121221222111212111222212112112122122112111111111111111111111111111111111111", "positions_angstrom": [[5.747, 2.725, 7.658], [1.735, 3.892, 5.689], [0.318, 4.396, 7.836], [6.471, 2.878, 9.091], [6.294, 5.914, 7.518], [4.855, 2.996, 11.756], [7.59, 10.089, 13.869], [0.259, 4.372, 6.209], [9.318, 0.576, 5.428], [9.112, 4.293, 12.766], [5.131, 6.697, 5.422], [8.039, 9.35, 12.524], [0.772, 4.912, 9.272], [1.162, 4.558, 12.333], [8.843, 1.992, 6.088], [10.344, 5.91, 5.805], [7.461, 5.685, 8.62], [9.013, 8.357, 6.068], [1.593, 8.544, 7.792], [6.2, 7.522, 10.924], [6.5, 4.325, 5.467], [5.594, 8.705, 9.939], [1.726, 8.35, 12.774], [5.953, 2.95, 6.069], [1.58, 7.954, 9.31], [4.987, 6.78, 11.737], [3.918, 0.04, 8.655], [10.146, 6.698, 12.297], [8.904, 2.711, 13.127], [4.261, 8.937, 9.038], [9.634, 3.344, 5.598], [9.035, 6.769, 6.27], [1.346, 0.962, 8.46], [2.079, 3.54, 11.463], [4.532, 1.384, 11.881], [6.416, 5.857, 5.889], [0.458, 8.413, 10.394], [2.049, 9.017, 6.309], [7.209, 1.499, 9.443], [10.226, 0.905, 8.491], [7.038, 6.482, 9.974], [4.352, 7.884, 7.761], [3.193, 3.701, 6.418], [1.489, 6.352, 9.156], [10.213, 5.147, 11.935], [0.735, 9.336, 5.452], [2.999, 8.434, 9.94], [1.821, 3.85, 9.891], [9.304, 1.963, 7.657], [8.252, 1.076, 10.593], [8.743, 6.346, 7.842], [9.842, 10.011, 7.764], [1.212, 0.126, 15.639], [4.4, 3.028, 5.504], [9.674, 9.136, 12.651], [3.531, 5.275, 6.899], [5.49, 3.266, 10.304], [3.58, 3.964, 11.866], [7.236, 1.981, 5.753], [2.794, 10.474, 6.417], [9.833, 9.723, 6.164], [7.792, 6.409, 5.314], [0.318, 8.159, 12.02], [8.205, 2.143, 11.793], [3.943, 6.858, 6.525], [9.759, 1.003, 10.018], [7.516, 4.09, 8.937], [10.018, 4.985, 10.32], [2.828, 7.73, 5.711], [3.059, 2.506, 7.54], [2.815, 0.906, 7.769], [7.79, 10.166, 11.151], [0.634, 2.94, 20.181], [2.277, 0.338, 21.735], [9.491, 5.74, 15.019], [7.913, 2.608, 14.408], [0.522, 5.638, 25.255], [5.786, 7.958, 17.824], [0.547, 6.789, 21.584], [2.303, 4.161, 20.325], [2.273, 8.302, 24.151], [7.521, 5.638, 25.255], [3.688, 1.254, 14.515], [2.234, 8.16, 21.991], [7.523, 6.891, 23.672], [7.238, 7.971, 12.123], [9.271, 8.302, 24.153], [2.332, 2.835, 22.032], [7.52, 4.167, 23.868], [5.768, 3.051, 24.157], [0.521, 9.417, 23.868], [9.27, 4.49, 25.683], [7.523, 0.386, 25.261], [7.519, 1.64, 23.68], [0.59, 0.125, 19.869], [0.522, 0.385, 25.262], [5.776, 9.739, 25.683], [2.271, 4.488, 25.685], [2.871, 10.256, 16.714], [5.664, 2.715, 22.095], [7.524, 9.419, 23.864], [3.269, 6.054, 19.534], [7.617, 6.902, 21.559], [7.503, 4.836, 16.402], [5.766, 1.683, 25.634], [7.453, 0.231, 19.214], [2.27, 6.931, 25.623], [5.616, 9.512, 19.434], [5.771, 6.933, 25.625], [4.02, 5.638, 25.253], [1.701, 6.656, 18.399], [4.018, 4.165, 23.865], [9.269, 9.737, 25.686], [9.273, 1.681, 25.634], [0.517, 1.437, 21.494], [0.87, 7.922, 19.876], [3.966, 6.856, 21.55], [2.269, 1.678, 25.636], [2.294, 9.45, 20.218], [5.769, 4.492, 25.679], [9.505, 4.232, 16.717], [5.495, 7.043, 14.817], [5.345, 5.495, 20.912], [2.269, 3.048, 24.16], [0.521, 6.89, 23.67], [4.022, 6.891, 23.67], [2.274, 9.736, 25.681], [1.877, 4.418, 18.182], [9.274, 6.931, 25.627], [2.295, 8.902, 18.044], [0.566, 5.478, 19.943], [0.521, 1.638, 23.678], [10.238, 6.307, 17.486], [5.796, 7.753, 22.152], [9.269, 3.05, 24.159], [3.979, 1.538, 21.498], [4.018, 1.639, 23.678], [5.774, 8.302, 24.151], [9.295, 8.087, 21.945], [4.024, 0.385, 25.261], [4.026, 9.418, 23.867], [9.316, 2.871, 21.975], [9.484, 4.244, 20.361], [0.521, 4.165, 23.868], [5.826, 2.301, 16.134], [7.874, 7.595, 15.573], [5.979, 1.599, 14.284], [5.854, 8.824, 16.004], [4.152, 8.371, 20.206], [4.953, 10.305, 17.489], [7.25, 8.246, 20.042], [2.899, 0.474, 12.825], [3.911, 0.315, 19.74], [7.673, 5.43, 20.01], [9.107, 0.317, 21.436], [9.008, 3.811, 18.523], [7.361, 1.558, 21.354], [3.858, 2.901, 19.965], [0.8, 4.0, 15.709], [3.801, 8.944, 15.476], [7.425, 5.764, 14.637], [3.834, 7.526, 13.346], [9.317, 9.206, 17.34], [1.83, 1.997, 11.78], [4.449, 9.331, 12.799], [9.914, 7.679, 16.016], [5.812, 0.198, 21.345], [2.291, 5.561, 21.839], [3.141, 1.797, 17.272], [10.197, 1.838, 13.613], [9.331, 5.63, 21.843], [5.739, 3.329, 13.088], [2.638, 4.316, 16.333], [9.761, 0.71, 15.344], [2.441, 6.372, 16.504], [9.112, 9.497, 19.587], [5.811, 5.716, 18.933], [4.95, 2.09, 18.088], [9.609, 2.183, 16.618], [4.898, 4.19, 17.839]]}, "structure_after_r2SCAN": {"cell_angstrom": [10.5, 10.5, 31.0], "elements": "O O O Si O Si O Si O O O Si Si O Si O Si O O Si O O O Si Si O O O Si Si O Si O Si O Si O Si O Si O O Si O Si O O O O Si O O O O O O O O O O Si O Si O Si O O O O O Si O O O O O Hf O Hf Hf Hf Hf O O O O Hf O O Hf O O Hf O O Hf O O Hf O O O Hf O O O O Hf O Hf Hf O O O Hf O Hf O Hf O Hf O O Hf O O O O O O O O O O Hf Hf O Hf O Hf O O Hf O O O Po Po O O O Po O O O O Po O O O Po Po O O O Po O O O O O O Po Po O Po Po Po O O", "tags": "000101100101110000010110110111000110101010011011010010101100001101010001111121112211212122222212221121112121221222111212111222212112112122122112111111111111111111111111111111111111", "positions_angstrom": [[5.747, 2.725, 7.658], [1.735, 3.892, 5.689], [0.318, 4.396, 7.836], [6.456, 2.892, 9.09], [6.294, 5.914, 7.518], [4.842, 3.01, 11.741], [7.572, 10.024, 13.749], [0.259, 4.372, 6.209], [9.318, 0.576, 5.428], [8.988, 4.234, 12.337], [5.131, 6.697, 5.422], [7.993, 9.27, 12.397], [0.875, 4.918, 9.223], [1.099, 4.432, 12.316], [8.843, 1.992, 6.088], [10.344, 5.91, 5.805], [7.461, 5.685, 8.62], [9.013, 8.357, 6.068], [1.593, 8.544, 7.792], [6.143, 7.47, 10.871], [6.5, 4.325, 5.467], [5.593, 8.687, 9.911], [1.682, 8.381, 12.714], [5.953, 2.95, 6.069], [1.634, 7.899, 9.274], [4.933, 6.694, 11.631], [3.918, 0.04, 8.655], [10.19, 6.632, 12.358], [8.902, 2.723, 12.972], [4.261, 8.943, 9.025], [9.634, 3.344, 5.598], [9.035, 6.769, 6.27], [1.346, 0.962, 8.46], [2.055, 3.434, 11.449], [4.601, 1.384, 11.859], [6.416, 5.857, 5.889], [0.446, 8.256, 10.324], [2.049, 9.017, 6.309], [7.161, 1.489, 9.419], [10.226, 0.905, 8.491], [7.052, 6.467, 9.967], [4.352, 7.884, 7.761], [3.193, 3.701, 6.418], [1.683, 6.304, 9.082], [10.222, 5.121, 11.831], [0.735, 9.336, 5.452], [3.002, 8.448, 9.941], [1.802, 3.777, 9.882], [9.304, 1.963, 7.657], [8.187, 1.042, 10.569], [8.743, 6.346, 7.842], [9.842, 10.011, 7.764], [1.601, 0.111, 15.1], [4.4, 3.028, 5.504], [9.619, 9.043, 12.522], [3.531, 5.275, 6.899], [5.467, 3.312, 10.289], [3.531, 3.935, 11.87], [7.236, 1.981, 5.753], [2.794, 10.474, 6.417], [9.833, 9.723, 6.164], [7.792, 6.409, 5.314], [0.308, 8.094, 11.947], [7.938, 1.992, 11.862], [3.943, 6.858, 6.525], [9.718, 1.069, 10.018], [7.516, 4.09, 8.937], [10.128, 5.159, 10.224], [2.828, 7.73, 5.711], [3.059, 2.506, 7.54], [2.815, 0.906, 7.769], [7.807, 10.052, 10.998], [0.592, 2.824, 19.735], [2.243, 0.23, 21.364], [9.333, 5.183, 14.872], [7.987, 2.934, 14.318], [0.442, 5.553, 24.824], [5.896, 7.775, 17.467], [0.479, 6.639, 21.172], [2.233, 4.079, 19.951], [2.193, 8.218, 23.72], [7.441, 5.554, 24.824], [4.016, 1.106, 14.451], [2.187, 8.039, 21.563], [7.442, 6.806, 23.241], [7.164, 7.908, 12.086], [9.191, 8.217, 23.723], [2.24, 2.722, 21.607], [7.439, 4.082, 23.437], [5.688, 2.966, 23.726], [0.44, 9.332, 23.437], [9.19, 4.406, 25.252], [7.442, 0.302, 24.83], [7.439, 1.555, 23.249], [0.51, -0.025, 19.563], [0.441, 0.301, 24.831], [5.696, 9.654, 25.252], [2.191, 4.404, 25.254], [3.006, 10.143, 16.471], [5.616, 2.648, 21.64], [7.444, 9.335, 23.433], [3.153, 5.979, 19.224], [7.386, 6.667, 21.071], [7.218, 4.82, 16.31], [5.686, 1.598, 25.203], [7.394, 0.103, 19.019], [2.189, 6.846, 25.192], [5.618, 9.438, 19.137], [5.691, 6.849, 25.194], [3.94, 5.554, 24.822], [1.614, 6.578, 18.011], [3.938, 4.08, 23.434], [9.189, 9.653, 25.255], [9.193, 1.596, 25.203], [0.492, 1.372, 21.107], [0.791, 7.831, 19.497], [3.936, 6.744, 21.092], [2.188, 1.594, 25.205], [2.254, 9.338, 19.87], [5.688, 4.408, 25.248], [9.126, 3.38, 16.221], [5.46, 6.893, 14.578], [5.551, 5.631, 20.349], [2.189, 2.963, 23.729], [0.441, 6.805, 23.239], [3.941, 6.806, 23.239], [2.194, 9.652, 25.25], [1.893, 4.344, 17.853], [9.193, 6.847, 25.196], [2.275, 8.771, 17.681], [0.503, 5.359, 19.533], [0.441, 1.554, 23.247], [10.167, 6.433, 17.269], [5.706, 7.685, 21.732], [9.189, 2.966, 23.728], [3.921, 1.431, 21.122], [3.938, 1.555, 23.247], [5.694, 8.218, 23.72], [9.236, 8.029, 21.365], [3.943, 0.301, 24.83], [3.946, 9.334, 23.436], [9.229, 2.776, 21.494], [9.429, 4.111, 19.863], [0.441, 4.081, 23.437], [6.096, 2.106, 16.006], [7.981, 7.356, 15.1], [6.086, 1.596, 14.112], [5.951, 8.669, 15.67], [4.1, 8.289, 19.786], [5.046, 10.139, 17.151], [7.2, 8.104, 19.665], [2.991, 0.376, 12.823], [3.829, 0.25, 19.297], [7.771, 5.375, 19.343], [9.081, 0.181, 21.174], [8.823, 3.344, 18.13], [7.285, 1.414, 21.029], [3.839, 2.86, 19.611], [0.557, 3.452, 15.724], [3.879, 8.78, 15.217], [7.339, 5.493, 14.428], [3.808, 7.428, 13.234], [9.75, 9.095, 16.276], [1.92, 1.883, 11.763], [4.464, 9.213, 12.648], [10.076, 7.197, 15.424], [5.68, 0.088, 21.008], [2.22, 5.436, 21.476], [3.148, 1.721, 16.962], [10.148, 1.848, 13.349], [9.202, 5.526, 21.366], [5.68, 3.4, 13.094], [2.412, 4.064, 15.996], [9.996, 0.117, 14.886], [2.139, 6.147, 15.964], [9.117, 9.335, 19.555], [5.997, 5.594, 18.23], [4.9, 2.091, 17.825], [9.249, 1.384, 16.214], [4.712, 4.083, 17.341]]}, "run_times": ["melt and quench of 2 cells with the learned potential PET-MAD, 64 runs (180 atoms): 2,282 to 5,614 s each on 4 vCPUs (AMD EPYC, Intel Xeon).", "r²SCAN relaxation, 125 runs (180 atoms): 620 to 2,383 s each on 16 vCPUs (AMD EPYC, Intel Xeon).", "HSE06 single point, 4 runs (180 atoms): 995 to 1,113 s each on 16 vCPUs (AMD EPYC)."]}